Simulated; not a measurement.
{"reaction": "TeMe(NiPr2) → TeMe + NiPr2", "what": "Loss of NiPr2 from (diisopropylamido)(methyl)tellurium as a radical, in the gas", "ligands": {"Me": "methyl", "NiPr2": "diisopropylamido"}, "about": "Each species is calculated as one uncharged molecule in vacuum, in its lowest form found, whatever its form in a real solid, liquid or vapour. Molecules are chosen to fill series, and some have never been made.", "series": ["Loss of NiPr2 from MMe(NiPr2) as a radical, in the gas", "Loss of X from TeMeX as a radical, in the gas", "Loss of NiPr2 from Te(NiPr2)Z as a radical, in the gas"], "method": {"program": "The DFT code, in Gaussian basis sets, with all electrons and scalar relativity (X2C).", "structures": "Shapes, conformers and spins were searched with the learned potential OrbMol-v2. The lowest few of each spin were then relaxed in PBE0-D3(BJ), which also gave the harmonic vibrations. That used x2c-TZVPPall on C and H, and the energies' basis on other atoms.", "energies": "Single points on those structures, each with a search for lower electronic states, in x2c-TZVPPall (quadruple zeta from K on) with added diffuse functions, and with no counterpoise correction. Open shells are unrestricted, and so is a singlet where that lowers it. Each species has the spin that is lowest in ωB97M-V, which is the main method. ωB97M(2) is a double hybrid.", "CCSD(T)": "On restricted Hartree–Fock orbitals, in x2c-TZVPPall, plus MP2's change on going to x2c-QZVPPall with added diffuse functions. Hf to Hg instead have cc-pwCVTZ-PP and cc-pwCVQZ-PP, with core potentials. The valence is correlated, with any shells just under it, and the rest is frozen. It isn't extrapolated to a complete basis.", "thermal_terms": "An ideal gas at 1 bar, of rigid rotors with PBE0-D3(BJ)'s unscaled harmonic vibrations. The entropy of modes under about 100 cm⁻¹ is damped by Grimme's formula. Only one conformer counts, so entropies and free energies of floppy molecules are rough. All the methods share these terms, and the spin–orbit shift.", "charges_and_bond_orders": "Intrinsic charges and spin populations come from the DFT code's own form of intrinsic atomic orbitals, and bond orders are Wiberg–Mayer indices in similar orbitals.", "spin_orbit_coupling": "Its shift is that of self-consistent two-component PBE0, in a triple-zeta basis with spin–orbit core potentials on heavy atoms. A light degenerate radical has its first-order lowering instead, and a free F, Cl or Br atom has its hydride's shift plus that lowering (an atom's from the DFT code's built-in PBE atom)."}, "check_against_measurements": "This reaction counts as unchecked, as the check had too few cases like it. On 36 measured main-group bond enthalpies (nearly all to H, halogens or alkyls, and none of them to Ga or In), ωB97M-V is off by a mean of 10 kJ/mol (3.1%), and passes the marks that were set beforehand.", "check_of_the_search": "Of 139 random reactions that were searched again, with 2.5 times the effort and other random starts, 0 of 263 species and 2 of 32 saddles came out over 4 kJ/mol lower. The largest fall in a barrier was 41 kJ/mol (13%). The reaction enthalpies moved by a mean of 0.1 kJ/mol (0.04%). That leaves out 1 whose repeat hadn't ended.", "doubts": ["TeMe has a degenerate ground state, whose spin–orbit lowering (about 22 kJ/mol to first order) is treated only roughly, and may be missed in part or wholly. Every method shares that error."], "products_less_reactants": {"enthalpy_at_298_K_kJ_per_mol": {"ωB97M-V": 163.0, "PBE0-D3(BJ)": 161.1, "r²SCAN-D4": 143.0, "ωB97M(2)": 175.3, "CCSD(T)": 172.0}, "agreement": "The 5 values agree on its sign. They span 32 kJ/mol, or 20% of ωB97M-V's.", "its_parts_kJ_per_mol": {"ωB97M-V electronic energy": 197.3, "spin–orbit shift": -23.3, "PBE0-D3(BJ) zero-point energy": -12.2, "heating to 298 K": 1.2}, "PBE0-D3(BJ)_entropy_at_298_K_J_per_mol_K": 182, "ωB97M-V_Gibbs_energy_at_1_bar_kJ_per_mol": {"298 K": 109, "500 K": 71, "700 K": 33}, "D3(BJ)_dispersion's_part_of_PBE0's_value_kJ_per_mol": 23.8}, "the_broken_bond_in_PBE0-D3(BJ)": {"ligand": "NiPr2", "distances_Å": {"Te–N": 2.018}, "bond_order": 0.9, "relaxed_force_constant_N_per_m": 247, "ligand's_intrinsic_charge_e": -0.28, "ligand's_Bader_charge_e": -0.44, "electronic_energy_to_part_the_unrelaxed_fragments_kJ_per_mol": 217, "their_relaxation_afterwards_kJ_per_mol": {"the rest": 0, "the ligand": -23}}, "ceilings_on_the_rate": {"method": "A rough ceiling, as no path was searched: the equilibrium constant, times the rate at which the two products would rejoin if every collision of hard spheres 5 Å across did so, and at most kT/h. A barrier to rejoining, a change of spin or the need to line up makes the real rate lower, perhaps by powers of ten. It's the forward rate alone, in the high-pressure limit, so a small molecule at a reactor's pressure can be far slower, and a surface far faster. The rates aren't checked against measurements, and an error of 10 kJ/mol changes one 8-fold at 300 °C. The methods share their entropies, whose error can be tenfold too, and isn't in the spread.", "200 °C": {"log10_of_the_rate_per_s": {"ωB97M-V": 1.3, "PBE0-D3(BJ)": 1.5, "r²SCAN-D4": 3.5, "ωB97M(2)": 0.0, "CCSD(T)": 0.3}, "spread_across_methods_in_powers_of_ten": 3.6, "in_ωB97M-V": {"set_by": "the products' parting", "ΔH_kJ_per_mol": 161, "log10_of_the_prefactor_of_exp(−ΔH/RT)_per_s": 19.1}}, "300 °C": {"log10_of_the_rate_per_s": {"ωB97M-V": 4.4, "PBE0-D3(BJ)": 4.6, "r²SCAN-D4": 6.3, "ωB97M(2)": 3.3, "CCSD(T)": 3.6}, "spread_across_methods_in_powers_of_ten": 2.9, "in_ωB97M-V": {"set_by": "the products' parting", "ΔH_kJ_per_mol": 160, "log10_of_the_prefactor_of_exp(−ΔH/RT)_per_s": 19.1}}, "400 °C": {"log10_of_the_rate_per_s": {"ωB97M-V": 6.6, "PBE0-D3(BJ)": 6.8, "r²SCAN-D4": 8.2, "ωB97M(2)": 5.7, "CCSD(T)": 5.9}, "spread_across_methods_in_powers_of_ten": 2.5, "in_ωB97M-V": {"set_by": "the products' parting", "ΔH_kJ_per_mol": 159, "log10_of_the_prefactor_of_exp(−ΔH/RT)_per_s": 19.0}}}, "species": [{"species": "TeMe(NiPr2)", "name": "(diisopropylamido)(methyl)tellurium", "formula": "C7H17NTe", "spin": "singlet", "starts_relaxed": {"by the learned potential": 36, "by DFT, until clearly higher": 3}, "in_PBE0-D3(BJ)": {"bonds_to_the_centre": [{"ligand": "Me", "count": 1, "distances_Å": {"Te–C": 2.135}, "bond_order": 0.97, "relaxed_force_constant_N_per_m": 215, "ligand's_intrinsic_charge_e": -0.16}, {"ligand": "NiPr2", "count": 1, "distances_Å": {"Te–N": 2.018}, "bond_order": 0.9, "relaxed_force_constant_N_per_m": 247, "ligand's_intrinsic_charge_e": -0.28}], "angles_degrees": {"C–Te–N": [96]}, "centre's_charge_e": {"intrinsic": 0.43, "Bader": 0.67}, "dipole_moment_D": 0.89, "highest_filled_level_eV": -5.76, "orbital_gap_eV": 5.23, "zero_point_energy_kJ_per_mol": 605.9, "entropy_at_298_K_J_per_mol_K": 471, "strongest_harmonic_infrared_bands_[cm⁻¹,km/mol]": [[1215, 60], [1398, 50], [3042, 68], [3120, 77], [3134, 81]], "atoms_Å": "Te 0.000 0.000 0.000; C -0.826 1.248 1.523; H -1.729 1.704 1.118; H -0.107 2.019 1.787; H -1.074 0.640 2.389; C 0.400 -2.157 2.636; C 1.519 -2.010 1.618; C 1.427 -3.109 0.564; N 1.567 -0.645 1.097; C 2.885 -0.082 0.808; C 3.419 -0.357 -0.595; C 2.912 1.409 1.103; H -0.573 -2.029 2.155; H 0.420 -3.151 3.089; H 0.497 -1.410 3.425; H 2.469 -2.138 2.152; H 1.446 -4.096 1.033; H 0.488 -3.021 0.011; H 2.251 -3.058 -0.148; H 3.559 -0.570 1.523; H 3.474 -1.424 -0.805; H 2.768 0.107 -1.341; H 4.420 0.064 -0.717; H 2.253 1.947 0.417; H 3.921 1.807 0.977; H 2.583 1.604 2.125"}}, {"species": "TeMe", "name": "methyltellurium", "formula": "CH3Te", "spin": "doublet", "⟨S²⟩_in_ωB97M-V": 0.753, "starts_relaxed": {"by the learned potential": 16, "by DFT, until clearly higher": 3}, "in_PBE0-D3(BJ)": {"bonds_to_the_centre": [{"ligand": "Me", "count": 1, "distances_Å": {"Te–C": 2.135}, "bond_order": 1.03, "relaxed_force_constant_N_per_m": 219, "ligand's_intrinsic_charge_e": -0.12}], "centre's_charge_e": {"intrinsic": 0.12, "Bader": 0.19}, "centre's_intrinsic_spin_population": 1.0, "dipole_moment_D": 1.29, "highest_filled_level_eV": -5.91, "orbital_gap_eV": 2.19, "zero_point_energy_kJ_per_mol": 91.1, "entropy_at_298_K_J_per_mol_K": 263, "strongest_harmonic_infrared_bands_[cm⁻¹,km/mol]": [[441, 16], [544, 4], [1250, 7], [1456, 10], [3070, 5]], "atoms_Å": "Te 0.000 0.000 0.000; C -0.967 1.304 1.387; H -1.546 2.053 0.854; H -0.231 1.764 2.041; H -1.639 0.683 1.980"}}, {"species": "NiPr2", "name": "diisopropylaminyl radical", "formula": "C6H14N", "smiles": "CC(C)[N]C(C)C", "spin": "doublet", "⟨S²⟩_in_ωB97M-V": 0.754}], "run_times": ["search over shapes, conformers and spins, with the learned potential OrbMol-v2, 3 runs (5 to 26 atoms): 19 to 103 s each on 4 vCPUs (AMD EPYC, Intel Xeon).", "PBE0-D3(BJ) relaxations and vibrations, in the DFT code (26 atoms): 249 s on 16 vCPUs (AMD EPYC).", "single points in four functionals, with PBE0's charges and bond orders, in the DFT code (26 atoms): 138 s on 16 vCPUs (AMD EPYC).", "PBE0-D3(BJ) relaxations and vibrations, in the DFT code (5 atoms): 118 s on 4 vCPUs (AMD EPYC).", "single points in four functionals, with PBE0's charges and bond orders, in the DFT code (5 atoms): 47 s on 4 vCPUs (AMD EPYC).", "PBE0-D3(BJ) relaxations and vibrations, in the DFT code (21 atoms): 71 s on 8 vCPUs (AMD EPYC).", "single points in four functionals, with PBE0's charges and bond orders, in the DFT code (21 atoms): 65 s on 8 vCPUs (AMD EPYC).", "PBE0 single points without and with spin–orbit coupling, in the DFT code, 2 runs (21 to 26 atoms): 31 to 93 s each on 8 vCPUs (AMD EPYC).", "CCSD(T) in a triple-zeta basis, and MP2 in a quadruple-zeta one, in the DFT code (26 atoms): 35 s on one H200.", "PBE0 single points without and with spin–orbit coupling, in the DFT code (5 atoms): 15 s on 4 vCPUs (AMD EPYC).", "CCSD(T) in a triple-zeta basis, and MP2 in a quadruple-zeta one, in the DFT code (5 atoms): 40 s on 8 vCPUs (AMD EPYC).", "CCSD(T) in a triple-zeta basis, and MP2 in a quadruple-zeta one, in the DFT code, in which at least one calculation stopped for want of memory (21 atoms): 104 s on 16 vCPUs (AMD EPYC).", "CCSD(T) in a triple-zeta basis, and MP2 in a quadruple-zeta one, in the DFT code (21 atoms): 586 s on 32 vCPUs (AMD EPYC).", "PBE0-D3(BJ) single points of the two unrelaxed fragments, in the DFT code (5 atoms): 17 s on 8 vCPUs (AMD EPYC)."]}